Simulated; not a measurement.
{"material": "amorphous SiO₂/largely crystalline HfO₂ with an oxide layer of 50% Ta and 50% Y, at 3.6×10¹⁴ cations/cm²", "family": "thinner and thicker dipole layers between amorphous silica and largely crystalline hafnia", "design": {"dopant": "Y", "codopant": "Ta", "share": 50, "cations": 4}, "added_cations_1e14_per_cm2": {"Ta": 1.81, "Y": 1.81}, "method": "Learned potentials made this structure. NEP89 quenched the two films, and PET-MAD relaxed them, and then, with every mass set to 25 u, melted the middle of the stack at 5000 K, held it at 3200 K for 4.5 ps, cooled it to 1400 K in 9 ps and then to 100 K, and relaxed it. r²SCAN at 500 eV (PAW, Γ point, dipole correction) then relaxed it for up to 12 steps, towards 0.12 eV/Å. Atoms tagged 0 stayed where the potentials put them, and those tagged 2 moved as one body. The undoped stacks' and crystalline oxides' values were calculated beforehand in the DFT code, with the same PAW files. A threshold shift is the vacuum step of a blank, which is the same stack with a layer of HfO₂, less this stack's. The blank's layer has as many cations as this one. What HSE06 adds to the blank is taken from a blank with eight. No cell was tested for whether bonds still join the silica to the hafnia.", "check_against_measurements": "At this dose the method failed its check. With La, Al and Y, mean shifts from the blank were 0.165 V off, where predicting no shift gives 0.166, though the three came out in the measured order. From the stack with no layer, which wasn't the check's zero, they were 0.05 V off. The measured values were interpolated or scaled from other doses, and the other elements and quantities are unchecked at this one. Measured with Ta alone, in other stacks: about +0.1 V from a cap of unknown dose (Sato et al., VLSI Symposium 2008). Measured with Y alone, in other stacks: −0.14 V for 0.1 nm of its oxide, and −0.22 V for 0.7 nm (Zheng et al., IEEE Transactions on Electron Devices, 2022).", "limits": "There is no silicon channel, gate metal or fixed charge, and the layer was put at the interface by hand. The potentials have no explicit long-range electrostatics. PET-MAD's energies favour large dipoles more than r²SCAN's do, so it probably exaggerates differences between layers. The slab's free faces can set its gap. The melt's height is fixed by an assumed volume for each oxide, which the added thickness mostly repeats.", "note": "This is one small glass. Its step scatters from glass to glass by 0.6 to 1.2 V, depending on the layer, so only the mean of many is a prediction. A state's shares are as the DFT code divides it among the atoms, and another division would give other shares.", "zero_of_the_shifts": "The blank only adds HfO₂ to HfO₂, which should shift nothing, yet its vacuum step lies 0.21 ± 0.05 V from that of the stack with no layer, for an unknown cause. So the zero of these shifts is unsure by about that much, and those from the blank were mostly more negative than the measured ones. This layer's mean shift is negative from the blank and positive from the stack with no layer, so the calculation doesn't show which way it moves a threshold.", "threshold_shift_of_all_cells_V": {"mean": -0.13, "standard_error": 0.082, "cells": 127, "mean_from_the_stack_with_no_layer": 0.084}, "r2SCAN": {"vacuum_step_hafnia_less_silica_eV": -0.645, "slab_gap_eV": 4.153, "highest_filled_state_shares": {"O": 0.93, "Si": 0.0, "Hf": 0.03, "Y": 0.03, "Ta": 0.01}, "lowest_empty_state_shares": {"O": 0.38, "Si": 0.01, "Hf": 0.47, "Y": 0.01, "Ta": 0.14}, "threshold_shift_V": -1.249, "largest_force_left_eV_per_angstrom": 0.112, "dopants": {"Ta": {"effective_coordination_number": 4.19, "oxygen_bond_angstrom": 1.878, "share_of_its_oxygens_on_Si": 0.0, "share_of_its_oxygens_on_Hf": 0.89}, "Y": {"effective_coordination_number": 4.63, "oxygen_bond_angstrom": 2.244, "share_of_its_oxygens_on_Si": 0.27, "share_of_its_oxygens_on_Hf": 0.73}}, "Si_O_Si_bridges": 47, "oxygens_on_one_Si": 2, "O_O_bonds": 0}, "structure_from_the_learned_potentials": {"cell_angstrom": [10.5, 10.5, 28.0], "elements": "O O O Si O Si O Si O O O Si Si O Si O Si O O Si O O O Si Si O O O Si Si O Si O Si O Si O Si O Si O O Si O Si O O O O Si O O O O O O O O O O Si O Si O Si O O O O O Si O O O O O Hf O Hf Hf Hf Hf O O O O Hf O O Hf O O Hf O O Hf O O Hf O O O Hf O O O O Hf O Hf Hf O O O Hf O Hf O Hf O Hf O O Hf O O O O O O O O O O Hf Hf O Hf O Hf O O Hf O Y O Y O O O O Ta Ta O O O", "tags": "000101100101110000010110110111000110101010011011010010101100001101010001111121112211212122222212221121112121221222111212111222212112112122122112111111111111", "positions_angstrom": [[5.747, 2.725, 7.597], [1.735, 3.892, 5.629], [0.318, 4.396, 7.775], [6.372, 2.938, 9.082], [6.294, 5.914, 7.457], [5.319, 3.524, 11.777], [1.038, 3.769, 10.091], [0.259, 4.372, 6.148], [9.318, 0.576, 5.367], [7.979, 5.682, 12.188], [5.131, 6.697, 5.361], [9.896, 8.623, 11.268], [0.519, 5.038, 9.231], [0.791, 2.072, 12.075], [8.843, 1.992, 6.027], [10.344, 5.91, 5.744], [7.461, 5.685, 8.559], [9.013, 8.357, 6.007], [1.593, 8.544, 7.731], [6.724, 9.035, 11.005], [6.5, 4.325, 5.406], [5.752, 9.003, 9.69], [10.481, 9.95, 12.152], [5.953, 2.95, 6.008], [1.655, 7.921, 9.214], [6.291, 7.77, 11.943], [3.918, 0.04, 8.594], [9.722, 5.566, 10.115], [9.52, 5.728, 11.739], [4.307, 8.967, 8.943], [9.634, 3.344, 5.537], [9.035, 6.769, 6.209], [1.346, 0.962, 8.399], [1.089, 3.679, 11.706], [6.727, 2.776, 12.078], [6.416, 5.857, 5.828], [0.402, 8.532, 10.024], [2.049, 9.017, 6.248], [7.144, 1.667, 9.777], [10.226, 0.905, 8.43], [6.92, 6.364, 9.922], [4.352, 7.884, 7.7], [3.193, 3.701, 6.357], [1.535, 6.304, 9.162], [6.611, 6.232, 11.519], [0.735, 9.336, 5.391], [3.078, 8.387, 9.869], [5.455, 5.168, 11.962], [9.304, 1.963, 7.596], [7.263, 1.422, 11.398], [8.743, 6.346, 7.781], [9.842, 10.011, 7.703], [10.256, 4.433, 12.397], [4.4, 3.028, 5.444], [8.364, 8.892, 10.78], [3.531, 5.275, 6.838], [5.164, 3.326, 10.138], [4.338, 2.943, 12.902], [7.236, 1.981, 5.692], [2.794, 10.474, 6.356], [9.833, 9.723, 6.103], [7.792, 6.409, 5.253], [10.172, 1.0, 11.585], [8.712, 1.371, 12.148], [3.943, 6.858, 6.464], [9.926, 0.926, 10.004], [7.516, 4.09, 8.876], [10.047, 7.244, 12.126], [2.828, 7.73, 5.65], [3.059, 2.506, 7.479], [2.815, 0.906, 7.708], [6.533, 10.495, 11.696], [4.03, 8.424, 16.927], [0.147, 8.688, 16.673], [4.931, 3.94, 15.417], [8.877, 3.75, 15.331], [0.462, 5.603, 22.316], [5.781, 9.166, 14.723], [8.942, 4.215, 17.337], [0.539, 1.933, 18.624], [2.213, 8.267, 21.211], [7.461, 5.604, 22.316], [2.354, 2.7, 19.132], [3.225, 0.101, 14.647], [7.462, 6.856, 20.733], [2.378, 2.837, 14.799], [9.211, 8.267, 21.214], [6.258, 1.518, 14.552], [7.46, 4.132, 20.928], [5.708, 3.016, 21.218], [0.46, 9.382, 20.928], [9.21, 4.456, 22.743], [7.463, 0.351, 22.322], [7.459, 1.605, 20.741], [7.357, 2.686, 17.069], [0.461, 0.35, 22.323], [5.716, 9.704, 22.744], [2.211, 4.453, 22.746], [0.498, 3.256, 15.016], [1.858, 0.338, 18.249], [7.464, 9.384, 20.925], [4.267, 2.032, 16.935], [7.494, 7.072, 18.573], [5.739, 7.822, 19.069], [5.706, 1.648, 22.695], [8.818, 9.209, 14.43], [2.21, 6.896, 22.684], [0.375, 9.246, 18.543], [5.711, 6.898, 22.686], [3.96, 5.603, 22.314], [5.437, 3.918, 17.332], [3.958, 4.13, 20.926], [9.209, 9.702, 22.747], [9.213, 1.646, 22.695], [3.815, 8.62, 15.016], [9.164, 8.167, 19.092], [4.24, 1.883, 14.798], [2.209, 1.643, 22.697], [7.988, 1.886, 15.28], [5.709, 4.458, 22.74], [3.786, 1.181, 18.645], [5.734, 2.734, 19.074], [7.453, 7.74, 16.696], [2.209, 3.013, 21.221], [0.461, 6.855, 20.731], [3.962, 6.856, 20.731], [2.214, 9.701, 22.742], [7.236, 5.169, 17.931], [9.214, 6.896, 22.688], [9.67, 0.402, 18.558], [2.162, 6.458, 17.244], [0.461, 1.603, 20.739], [9.817, 5.986, 17.05], [1.07, 5.256, 14.942], [9.209, 3.015, 21.22], [3.789, 7.207, 18.443], [3.958, 1.604, 20.739], [5.714, 8.267, 21.212], [2.319, 4.45, 12.265], [3.963, 0.35, 22.322], [3.966, 9.383, 20.928], [9.227, 3.036, 19.039], [7.227, 1.251, 18.62], [0.461, 4.13, 20.929], [0.415, 9.843, 14.677], [10.019, 1.407, 14.816], [3.418, 4.936, 14.048], [5.617, 0.208, 18.682], [0.333, 3.141, 16.987], [7.716, 0.259, 16.625], [4.427, 5.374, 18.042], [7.382, 9.188, 15.582], [0.845, 6.772, 16.105], [1.663, 8.053, 14.816], [2.135, 8.286, 19.14], [4.049, 6.917, 14.167]]}, "structure_after_r2SCAN": {"cell_angstrom": [10.5, 10.5, 28.0], "elements": "O O O Si O Si O Si O O O Si Si O Si O Si O O Si O O O Si Si O O O Si Si O Si O Si O Si O Si O Si O O Si O Si O O O O Si O O O O O O O O O O Si O Si O Si O O O O O Si O O O O O Hf O Hf Hf Hf Hf O O O O Hf O O Hf O O Hf O O Hf O O Hf O O O Hf O O O O Hf O Hf Hf O O O Hf O Hf O Hf O Hf O O Hf O O O O O O O O O O Hf Hf O Hf O Hf O O Hf O Y O Y O O O O Ta Ta O O O", "tags": "000101100101110000010110110111000110101010011011010010101100001101010001111121112211212122222212221121112121221222111212111222212112112122122112111111111111", "positions_angstrom": [[5.747, 2.725, 7.597], [1.735, 3.892, 5.629], [0.318, 4.396, 7.775], [6.351, 2.965, 9.076], [6.294, 5.914, 7.457], [5.263, 3.601, 11.72], [0.978, 3.749, 10.05], [0.259, 4.372, 6.148], [9.318, 0.576, 5.367], [7.965, 5.69, 12.187], [5.131, 6.697, 5.361], [9.883, 8.659, 11.27], [0.5, 5.052, 9.225], [0.785, 2.097, 12.033], [8.843, 1.992, 6.027], [10.344, 5.91, 5.744], [7.461, 5.685, 8.559], [9.013, 8.357, 6.007], [1.593, 8.544, 7.731], [6.726, 9.072, 10.998], [6.5, 4.325, 5.406], [5.753, 9.019, 9.684], [10.441, 10.007, 12.131], [5.953, 2.95, 6.008], [1.651, 7.931, 9.222], [6.311, 7.805, 11.934], [3.918, 0.04, 8.594], [9.712, 5.584, 10.122], [9.507, 5.752, 11.744], [4.306, 8.969, 8.944], [9.634, 3.344, 5.537], [9.035, 6.769, 6.209], [1.346, 0.962, 8.399], [1.082, 3.699, 11.658], [6.666, 2.837, 12.027], [6.416, 5.857, 5.828], [0.41, 8.552, 10.04], [2.049, 9.017, 6.248], [7.085, 1.675, 9.76], [10.226, 0.905, 8.43], [6.934, 6.381, 9.914], [4.352, 7.884, 7.7], [3.193, 3.701, 6.357], [1.518, 6.315, 9.156], [6.612, 6.269, 11.51], [0.735, 9.336, 5.391], [3.08, 8.385, 9.868], [5.428, 5.235, 11.931], [9.304, 1.963, 7.596], [7.211, 1.468, 11.382], [8.743, 6.346, 7.781], [9.842, 10.011, 7.703], [10.245, 4.44, 12.404], [4.4, 3.028, 5.444], [8.361, 8.933, 10.754], [3.531, 5.275, 6.838], [5.132, 3.405, 10.083], [4.227, 3.032, 12.782], [7.236, 1.981, 5.692], [2.794, 10.474, 6.356], [9.833, 9.723, 6.103], [7.792, 6.409, 5.253], [10.136, 1.048, 11.562], [8.676, 1.461, 12.095], [3.943, 6.858, 6.464], [9.9, 0.945, 9.987], [7.516, 4.09, 8.876], [10.012, 7.274, 12.127], [2.828, 7.73, 5.65], [3.059, 2.506, 7.479], [2.815, 0.906, 7.708], [6.518, 10.529, 11.691], [3.922, 8.645, 16.74], [0.034, 8.929, 16.548], [4.811, 4.194, 15.252], [8.727, 4.021, 15.165], [0.323, 5.882, 22.146], [5.659, 9.393, 14.523], [8.806, 4.489, 17.168], [0.399, 2.227, 18.457], [2.074, 8.546, 21.042], [7.322, 5.882, 22.146], [2.216, 2.979, 18.958], [3.073, 0.321, 14.512], [7.324, 7.135, 20.563], [2.224, 3.068, 14.652], [9.072, 8.546, 21.045], [6.116, 1.708, 14.453], [7.321, 4.411, 20.759], [5.57, 3.295, 21.049], [0.322, 9.661, 20.759], [9.071, 4.734, 22.574], [7.324, 0.63, 22.152], [7.32, 1.884, 20.571], [7.235, 2.949, 16.919], [0.323, 0.629, 22.153], [5.577, 9.983, 22.574], [2.072, 4.732, 22.576], [0.35, 3.532, 14.843], [1.711, 0.628, 18.063], [7.325, 9.663, 20.755], [4.139, 2.297, 16.782], [7.352, 7.345, 18.41], [5.604, 8.101, 18.898], [5.567, 1.927, 22.525], [8.719, 9.441, 14.304], [2.071, 7.175, 22.514], [0.234, 9.529, 18.409], [5.572, 7.178, 22.516], [3.821, 5.882, 22.145], [5.326, 4.194, 17.173], [3.819, 4.409, 20.756], [9.07, 9.981, 22.577], [9.074, 1.925, 22.525], [3.7, 8.846, 14.834], [9.019, 8.45, 18.924], [4.085, 2.09, 14.688], [2.07, 1.922, 22.527], [7.849, 2.148, 15.138], [5.57, 4.737, 22.571], [3.633, 1.46, 18.49], [5.59, 3.014, 18.904], [7.304, 8.015, 16.538], [2.07, 3.292, 21.051], [0.322, 7.134, 20.561], [3.823, 7.135, 20.561], [2.075, 9.98, 22.572], [7.098, 5.445, 17.749], [9.075, 7.176, 22.518], [9.533, 0.692, 18.393], [2.019, 6.686, 17.125], [0.322, 1.882, 20.569], [9.68, 6.259, 16.891], [0.961, 5.526, 14.779], [9.07, 3.294, 21.05], [3.658, 7.471, 18.287], [3.819, 1.883, 20.569], [5.575, 8.546, 21.042], [2.28, 4.574, 12.121], [3.825, 0.63, 22.152], [3.827, 9.662, 20.758], [9.101, 3.336, 18.878], [7.08, 1.516, 18.467], [0.322, 4.409, 20.759], [0.319, 10.11, 14.64], [9.878, 1.664, 14.703], [3.322, 5.17, 13.922], [5.47, 0.488, 18.532], [0.189, 3.425, 16.813], [7.575, 0.51, 16.472], [4.315, 5.65, 17.872], [7.249, 9.449, 15.413], [0.724, 7.02, 15.968], [1.55, 8.307, 14.686], [2.01, 8.581, 18.968], [3.918, 7.153, 13.952]]}, "run_times": ["melt and quench of 2 cells with the learned potential PET-MAD, 64 runs (156 atoms): 2,221 to 5,518 s each on 4 vCPUs (AMD EPYC, Intel Xeon).", "r²SCAN relaxation, 127 runs (156 atoms): 96 to 543 s each on 16 vCPUs (AMD EPYC, Intel Xeon).", "HSE06 single point, 4 runs (156 atoms): 345 to 803 s each on 16 vCPUs (AMD EPYC, Intel Xeon)."]}